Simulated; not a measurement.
{"formula": "InSn2Te3", "space_group": "Immm", "property": "Bader charges", "method": {"name": "r²SCAN+rVV10, with Bader's analysis of the density", "program": "our DFT code", "known_error": "In our tests on over 100 crystals, our DFT code's and VASP's mean charges of an element differed by 0.01 e in the median, and by about 0.3 e at most, in perchlorates, where our DFT code's match a calculation with all the electrons."}, "notes": ["A Bader charge is not an oxidation state: in a salt it's usually smaller, and in an alloy it also counts how the atoms share the space.", "Our own script averages the atoms' charges, and gives any maximum of the density on a bond between two like atoms of a non-metal or metalloid to those atoms.", "Electrons between the atoms, as in an electride, count as an atom's unless the density has a maximum there.", "The values leave out spin–orbit coupling."], "values": {"mean_charges_e": {"In": 0.66, "Sn": 0.68, "Te": -0.67}, "mean_basin_volumes_Å3": {"In": 23.6, "Sn": 25.5, "Te": 37.0}}, "structure": {"cell": {"a": 4.425, "b": 6.254, "c": 13.418}, "sites": [["In", "2a", 0, 0, 0], ["Sn", "4i", 0, 0, 0.3329], ["Te", "2d", 0.5, 0, 0.5], ["Te", "4j", 0.5, 0, 0.1646]], "relaxed_in": "r²SCAN+rVV10", "starting_structure": "a calculated one from the Alexandria database"}, "ground_state": {"method": "r²SCAN+rVV10", "program": "our DFT code", "energy_above_hull_meV_per_atom": 27, "magnetic_order": "none"}, "run_times": {"this_property": ["Our DFT code, r²SCAN+rVV10 single point with Bader charges (6 atoms, 480 k-points): 24 s on 4 vCPUs (AMD EPYC)."]}}